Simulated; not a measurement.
{"formula": "Ba3Er4O9", "space_group": "R32", "property": "Pockels effect", "method": {"name": "r²SCAN perturbation theory for χ⁽²⁾, the Raman tensors, the Born charges and the vibrations at Γ, in a clamped cell at 0 K and at low optical frequency", "program": "Our DFT code, with our own scripts for combining those by Veithen, Gonze and Ghosez's formula", "known_error": "The error of these figures isn't known, since our tests against measurement counted no such run."}, "notes": ["A direction in square brackets is a lattice vector's.", "The remaining notes are on the crystal's structure and ground state.", "A measured crystal that otherwise matches it is reported with a distortion to a lower symmetry, which the calculated one lacks.", "Er is calculated as trivalent, with its 4f electrons held in the core, so their moment and levels are left out. Its PAW file is pslibrary's, regenerated with an added f projector that was set by agreement with VASP.", "The gap in r²SCAN is usually too narrow, but the 4f levels that are left out, above all Pr's and Tb's, can really lie inside a wide gap, and make the real one narrower still."], "values": {"largest_r_pm_per_V": null, "largest_n3r_pm_per_V": null, "largest_n3r_over_the_permittivity_along_the_field_pm_per_V": null}, "structure": {"cell": {"a": 6.041, "c": 25.128}, "sites": [["Ba", "3a", 0, 0, 0], ["Ba", "6c", 0, 0, 0.4177], ["Er", "6c", 0, 0, 0.1569], ["Er", "6c", 0, 0, 0.2819], ["O", "9d", 0.5569, 0, 0], ["O", "18f", 0.0132, 0.4536, 0.4438]], "relaxed_in": "r²SCAN", "starting_structure": "a measured one from the Crystallography Open Database"}, "ground_state": {"method": "r²SCAN", "program": "our DFT code", "energy_above_hull_meV_per_atom": 11, "magnetic_order_without_4f_moments": "none"}, "notes_on_the_results": {"notes": ["This run failed a check, so its figures are only in these notes, as calculated, and aren't given as values. The clamped permittivity, which follows the same vibrations, rests on a polar vibration so soft, at 21 cm⁻¹, that a small error in the forces would change it by more than a fifth. That vibration's kinetic energy is 81% Ba and 12% O.", "The electrons' response keeps r²SCAN's own gap, which is about 3.9 eV on its k-mesh, though a mesh can miss the band edges. The cell is clamped, as above its acoustic resonances, so the part that a piezoelectric strain adds is left out.", "r in pm/V, with its electrons' and its ions' parts in brackets, and x along a and z along c: r₁₁ = −0.35 (−0.02, −0.33), r₄₁ = +0.18 (0.00, +0.18), and symmetry gives the rest.", "The largest coefficient for any polarisation of the light and direction of the field is 0.43 pm/V, for light polarised at θ = 67° from z and φ = −30° from x, and a field along [110]. The clamped permittivity along that field is 20.4.", "Of that coefficient, taken as positive, the electrons give +0.02 pm/V and the ions +0.41. The ions' largest parts come from the vibrations at 75 cm⁻¹ (+0.80 pm/V, with its kinetic energy 41% on Ba, 38% on Er and 21% on O), 163 cm⁻¹ (−0.53 pm/V, with 75% on O and 23% on Er) and 105 cm⁻¹ (+0.48 pm/V, with 87% on Ba). An assumed error of 0.06 eV/Å² in the force constants could change the largest r by about 0.08 pm/V.", "The electrons' refractive index n at low frequency is 1.969 for light polarised across c and 2.001 along it. A field E changes the refractive index n by −n³rE/2.", "The product n³r reaches 3.28 pm/V, for about the same light and field as r.", "The ratio of n³r to the clamped permittivity along the field reaches 0.16 pm/V, for about the same light and field as r.", "The remaining notes are on the crystal's structure and ground state.", "The crystal's relaxation began in space group R3 with 16 atoms in the primitive cell, and ended within 0.03 Å of the higher symmetry of space group R32."]}, "run_times": {"this_property": ["Our DFT code, r²SCAN DFPT Raman tensors and χ⁽²⁾ with their ground state, 2 runs (16 atoms, 3×3×3 k-mesh, 6×6×6 k-mesh for the field's response in a reduced basis): 13 to 17 min each on 16 vCPUs (AMD EPYC).", "Our DFT code, r²SCAN DFPT Γ-point phonons, permittivity and Born charges with their ground state (16 atoms, 49 k-points, 64-point k-mesh for the field's response in a reduced basis): 10 min on 16 vCPUs (Intel Xeon).", "Together these used 11 vCPU-hours."]}}